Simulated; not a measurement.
{"formula": "La5Pb3Se", "space_group": "P6_3/mcm", "property": "magnetic ordering temperature, exchange couplings and magnons", "method": {"name": "r²SCAN linear response, with a classical Monte Carlo", "program": "The DFT code and UppASD 6.0.2"}, "notes": ["The spins are turned slightly, with all the electrons free to relax, and the energy is mapped on E = −Σ J e·e over pairs of unit vectors, so a positive J favours parallel spins.", "The Curie–Weiss temperature is much rougher than an ordering temperature, and can have the wrong sign where couplings compete.", "A coupling's neighbours are the number of such pairs that an atom of its first site has, on average.", "An element's sites are numbered as they come in the structure.", "The values leave out spin–orbit coupling."], "caution": "Some of these results are doubtful; see the notes after them.", "values": {"curie_temperature_K": 97, "mean_field_temperature_K": 140, "curie_weiss_temperature_K": 140, "model_keeps_the_order": true, "magnon_bandwidth_meV": 259, "spin_wave_stiffness_meV_Å2": 787, "exchange_stiffness_pJ_per_m": 1.0, "mean_spins_with_what_they_induce_μB": {"La1": 0.49}, "chief_couplings": [{"pair": "La1–La1", "distance_Å": 3.62, "neighbours": 2, "J_meV": 10.1}, {"pair": "La1–La1", "distance_Å": 5.61, "neighbours": 3, "J_meV": 3.8}, {"pair": "La1–La1", "distance_Å": 6.68, "neighbours": 6, "J_meV": -0.36}, {"pair": "La1–La1", "distance_Å": 7.24, "neighbours": 2, "J_meV": 1.3}, {"pair": "La1–La1", "distance_Å": 9.16, "neighbours": 6, "J_meV": -0.7}, {"pair": "La1–La1", "distance_Å": 9.72, "neighbours": 6, "J_meV": 0.7}, {"pair": "La1–La1", "distance_Å": 10.86, "neighbours": 2, "J_meV": 0.8}]}, "structure": {"cell": {"a": 9.716, "c": 7.237}, "sites": [["La", "4d", "1/3", "2/3", 0], ["La", "6g", 0.2504, 0, 0.25], ["Pb", "6g", 0.6059, 0, 0.25], ["Se", "2b", 0, 0, 0]], "relaxed_in": "r²SCAN", "starting_structure": "a calculated one from the Materials Project"}, "ground_state": {"method": "r²SCAN", "program": "dft", "energy_above_hull_meV_per_atom": 0, "magnetic_order": "ferromagnetic"}, "notes_on_the_results": {"notes": ["No d or f shell in it has a moment of over 0.25 μB, so the model takes the atoms with the largest moments for its spins. Such moments needn't act as rigid spins, so its temperatures may be far off.", "In this calculation it is a metal. The moment on La2 (0.13 μB) counts as induced, and not as a spin. Induced moments are by Hirshfeld's partitioning.", "All of one atom's couplings add up to: La1 +36.1 meV. The model fades them out between 12 and 24 Å, and each sum is of the faded ones, though the chief couplings are given whole.", "In the model this order is stable against every small turn, so no spiral, canting or other order lies lower.", "Moments this small change their size as they turn, which the model leaves out, so the temperatures may be wrong by a factor of two or more.", "The magnons are from linear spin-wave theory without anisotropy. The higher magnons would be broadened by the electrons' spin flips. The model holds these small moments at a fixed size, so its magnons may be far off.", "The response is on a k-mesh of 175 points, with a smearing of 0.1 eV.", "A metal's distant couplings converge slowly. In our test on 142 metals of up to 16 atoms, by the force theorem, a k-mesh 1.5 times as fine, with the couplings faded out by 36 Å, changed the mean-field temperature by a median 1%. It changed those stiffnesses and magnon speeds that we would give as values by a median 3%, and one in ten by over 14%, and it reversed the order's stability against small turns in 9 of the metals.", "The remaining notes are on the crystal's structure and ground state.", "DFT often gives a metal weak moments that the real one lacks, so this one's may not be real."]}, "run_times": {"this_property": ["r²SCAN single point (18 atoms, 36 k-points, spin-polarised, light settings): 26 s on 4 vCPUs (AMD EPYC).", "r²SCAN single point with exchange couplings (18 atoms, 175 k-points, spin-polarised): 25 min on 16 vCPUs (Intel Xeon).", "UppASD, classical Heisenberg Monte Carlo temperature scan with the model's ground state and spin waves (4 spins and 762 couplings per cell, supercells of some thousands of spins): 3.0 min on 2 vCPUs (AMD EPYC).", "Together these used 6.9 vCPU-hours."]}}